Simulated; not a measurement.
{"series": "Conductors on both sides of about 7.5 S atoms per nm²", "what_changes": "the conductor", "about": "These values are gathered from the members' own records, and the series may have further members that aren't given here. A pair of members is compared in the methods that have both. The methods disagree on it if two put it in opposite orders, each by more than any stated margin, and it's otherwise too close to tell if one is within that margin. Signs are counted likewise. A percentage is null where the mean size is within the margin. Agreement between methods doesn't show that they're right.", "quantities": [{"quantity": "the specific resistance at 300 K, in fΩ m²", "methods_and_checks": [{"for": ["Cu(111)", "Al3Sc(111)", "C54 TiSi2(001)", "Ir(111)", "Mo(110)", "MoSi2(110)", "NiAl(110)", "NiSi(010)", "Rh(111)", "Ru(0001)", "RuAl(110)", "Si-terminated CoSi2(111)", "W(110)"], "about": "Landauer transmission at zero bias between perfect leads, by plane-wave DFT, with every method on one structure. The value is 1/G − (1/G₁ + 1/G₂)/2, where G₁ and G₂ are the ballistic conductances of the two leads alone. A join with foreign atoms is in the lowest form that was found with the conductors' faces free to rearrange, and not as a process would leave it. Leads of one conductor are aligned or twinned, so their clean join has no ordinary grain boundary and little or no resistance, whereas two conductors' has its own. Its values can differ twofold between nearly tied forms, or between repeats. This method missed its lab check. On sharp joins of 27 pairs of elemental metals, the main method differed from the resistances measured in cold, mostly sputtered multilayers by a factor of 1.8 on average, with 16 too high, and several off by over threefold. A magnet counted by a quarter of the sum of its two spins' resistances. Without the 4 pairs that mix most in those samples the mean factor was 1.6. Where two pairs' measurements differ by over 75%, it ordered them rightly 83% of the time. Through a layer of h-BN it was many orders of magnitude under the one measurement, whose transferred sheet may not have been in clean contact. We found no usable measurement for a conducting liner, a residue or a compound's join."}, {"for": ["Co(0001)"], "about": "Landauer transmission at zero bias between perfect leads, by plane-wave DFT, with every method on one structure. The value is 1/G − (1/G₁ + 1/G₂)/2, where G₁ and G₂ are the ballistic conductances of the two leads alone. In a magnet each spin's resistance is found alone, and the two are combined in parallel. A join with foreign atoms is in the lowest form that was found with the conductors' faces free to rearrange, and not as a process would leave it. Leads of one conductor are aligned or twinned, so their clean join has no ordinary grain boundary and little or no resistance, whereas two conductors' has its own. Its values can differ twofold between nearly tied forms, or between repeats. This method missed its lab check. On sharp joins of 27 pairs of elemental metals, the main method differed from the resistances measured in cold, mostly sputtered multilayers by a factor of 1.8 on average, with 16 too high, and several off by over threefold. A magnet counted by a quarter of the sum of its two spins' resistances. Without the 4 pairs that mix most in those samples the mean factor was 1.6. Where two pairs' measurements differ by over 75%, it ordered them rightly 83% of the time. Through a layer of h-BN it was many orders of magnitude under the one measurement, whose transferred sheet may not have been in clean contact. We found no usable measurement for a conducting liner, a residue or a compound's join."}], "members": [{"member": "Cu(111)", "note": "It has 7.5 per nm². From the bottom up, the repeat's layers of atoms around the S are 12 Cu / 12 Cu / 11 Cu + 1 S / 7 Cu + 3 S / 11 Cu + 1 S / 12 Cu / 12 Cu, with 2.1, 2.1, 2.1, 2.1, 2.1 and 2.1 Å between their mean heights. The plane there that the fewest bonds between the leads' atoms cross has 55% as many as in the lower crystal, counting a bond as fading from 2.6 to 2.91 Å. Other forms, in r²SCAN: 0.907 (0.01 J/m² higher) and 0.85 (0.03 J/m² higher).", "r²SCAN": 0.894, "PBEsol": 0.839, "LAK": 0.945}, {"member": "Al3Sc(111)", "note": "It has 8.1 per nm². From the bottom up, the repeat's layers of atoms around the S are 9 Al + 3 Sc / 9 Al + 3 Sc / 7 S (over 0.7 Å) / 9 Al + 3 Sc / 9 Al + 3 Sc, with 2.4, 2.0, 2.1 and 2.4 Å between their mean heights. One plane there is crossed by no bond of under 3.32 Å between the leads' atoms. Other forms, in r²SCAN: 4.8 (0.03 J/m² higher) and 2.1 (0.06 J/m² higher).", "r²SCAN": 2.3, "PBEsol": 2.13, "LAK": 2.43}, {"member": "C54 TiSi2(001)", "note": "It has 6.8 per nm². From the bottom up, the repeat's layers of atoms around the S are 6 Si + 3 Ti / 6 Si + 3 Ti / 1 S / 2 S + 2 Si + 1 Ti / 1 S / 6 Si + 3 Ti / 6 Si + 3 Ti, with 2.1, 1.2, 1.0, 1.0, 1.3 and 2.1 Å between their mean heights. The plane there that the fewest bonds between the leads' atoms cross has 26% as many as in the lower crystal, counting a bond as fading from 2.62 to 2.93 Å. Other forms, in r²SCAN: 2.74 (0.02 J/m² higher) and 3.17 (0.02 J/m² higher).", "r²SCAN": 2.56, "PBEsol": 2.48, "LAK": 2.59}, {"member": "Co(0001)"}, {"member": "Ir(111)", "note": "It has 6.9 per nm². From the bottom up, the repeat's layers of atoms around the S are 9 Ir / 4 Ir + 4 S / 9 Ir, with 2.3 and 2.3 Å between their mean heights. The plane there that the fewest bonds between the leads' atoms cross has 39% as many as in the lower crystal, counting a bond as fading from 2.8 to 3.13 Å. Other forms, in r²SCAN: 0.835 (0.05 J/m² higher) and 0.794 (0.07 J/m² higher).", "r²SCAN": 0.677, "PBEsol": 0.643, "LAK": 0.719, "PBEsol+SOC": 0.696}, {"member": "Mo(110)", "note": "It has 7.1 per nm². From the bottom up, the repeat's layers of atoms around the S are 8 Mo / 8 Mo / 4 Mo + 4 S (over 0.6 Å) / 8 Mo / 8 Mo, with 2.2, 2.2, 2.2 and 2.2 Å between their mean heights. The plane there that the fewest bonds between the leads' atoms cross has 49% as many as in the lower crystal, counting a bond as fading from 2.81 to 3.14 Å. Other forms, in r²SCAN: 0.927 (0.01 J/m² higher) and 0.979 (0.07 J/m² higher).", "r²SCAN": 0.923, "PBEsol": 0.874, "LAK": 0.988}, {"member": "MoSi2(110)", "note": "It has 7.1 per nm². From the bottom up, the repeat's layers of atoms around the S are 8 Si + 4 Mo / 8 Si + 4 Mo / 5 S (over 0.8 Å) / 8 Si + 4 Mo / 8 Si + 4 Mo, with 2.2, 2.2, 2.0 and 2.2 Å between their mean heights. One plane there is crossed by no bond of under 3.0 Å between the leads' atoms. In r²SCAN, PBEsol and LAK: a crystal has few channels. Other forms, in r²SCAN: 19.8 (0.06 J/m² higher).", "r²SCAN": 9.61, "PBEsol": 9.13, "LAK": 10.9}, {"member": "NiAl(110)", "note": "It has 6.9 per nm². From the bottom up, the repeat's layers of atoms around the S are 5 Al + 5 Ni / 5 Al + 5 Ni / 4 S + 2 Al + 2 Ni (over 0.8 Å) / 5 Al + 5 Ni / 5 Al + 5 Ni, with 2.0, 2.2, 2.1 and 2.0 Å between their mean heights. The plane there that the fewest bonds between the leads' atoms cross has 25% as many as in the lower crystal, counting a bond as fading from 2.55 to 2.85 Å. Other forms, in r²SCAN: 1.39 (0.01 J/m² higher) and 1.37 (0.02 J/m² higher).", "r²SCAN": 1.2, "PBEsol": 1.1, "LAK": 1.27}, {"member": "NiSi(010)", "note": "It has 7.0 per nm². From the bottom up, the repeat's layers of atoms around the S are 4 Ni + 4 Si / 4 Ni + 4 Si / 2 S / 2 S / 4 Ni + 4 Si / 4 Ni + 4 Si, with 1.6, 1.5, 0.9, 1.5 and 1.6 Å between their mean heights. One plane there is crossed by no bond of under 2.6 Å between the leads' atoms. Other forms, in r²SCAN: 3.38 (0.03 J/m² higher) and 1.81 (0.15 J/m² higher).", "r²SCAN": 2.8, "PBEsol": 2.37, "LAK": 3.17}, {"member": "Rh(111)", "note": "It has 7.1 per nm². From the bottom up, the repeat's layers of atoms around the S are 9 Rh / 9 Rh / 5 Rh + 4 S / 9 Rh, with 2.2, 2.3 and 2.3 Å between their mean heights. The plane there that the fewest bonds between the leads' atoms cross has 41% as many as in the lower crystal, counting a bond as fading from 2.77 to 3.09 Å. Other forms, in r²SCAN: 0.599 (0.03 J/m² higher) and 0.574 (0.13 J/m² higher).", "r²SCAN": 0.653, "PBEsol": 0.639, "LAK": 0.652}, {"member": "Ru(0001)", "note": "It has 7.0 per nm². From the bottom up, the repeat's layers of atoms around the S are 9 Ru / 5 Ru + 4 S / 9 Ru, with 2.2 and 2.2 Å between their mean heights. The plane there that the fewest bonds between the leads' atoms cross has 53% as many as in the lower crystal, counting a bond as fading from 2.72 to 3.04 Å. Other forms, in r²SCAN: 0.632 (0.06 J/m² higher) and 0.651 (0.06 J/m² higher).", "r²SCAN": 0.772, "PBEsol": 0.768, "LAK": 0.782}, {"member": "RuAl(110)", "note": "It has 7.9 per nm². From the bottom up, the repeat's layers of atoms around the S are 5 Al + 5 Ru / 5 Al + 5 Ru / 4 S + 1 Al + 1 Ru / 1 S / 5 Al + 5 Ru / 5 Al + 5 Ru, with 2.1, 1.9, 0.8, 1.5 and 2.1 Å between their mean heights. The plane there that the fewest bonds between the leads' atoms cross has 10% as many as in the lower crystal, counting a bond as fading from 2.66 to 2.97 Å. Other forms, in r²SCAN: 2.05 (0.05 J/m² higher) and 2.82 (0.06 J/m² higher).", "r²SCAN": 2.94, "PBEsol": 2.75, "LAK": 3.11}, {"member": "Si-terminated CoSi2(111)", "note": "It has 8.2 per nm². From the bottom up, the repeat's layers of atoms around the S are 5 Si / 5 Co + 5 Si / 5 S / 5 Co + 5 Si / 5 Si, with 1.1, 2.0, 2.0 and 1.1 Å between their mean heights. One plane there is crossed by no bond of under 2.65 Å between the leads' atoms. Other forms, in r²SCAN: 4.15 (0.13 J/m² higher).", "r²SCAN": 5.36, "PBEsol": 4.44, "LAK": 6.2}, {"member": "W(110)", "note": "It has 7.0 per nm². From the bottom up, the repeat's layers of atoms around the S are 8 W / 8 W / 1 S / 5 W + 1 S / 1 S / 7 W + 1 S / 8 W, with 2.2, 1.7, 0.6, 0.6, 1.7 and 2.2 Å between their mean heights. The plane there that the fewest bonds between the leads' atoms cross has 60% as many as in the lower crystal, counting a bond as fading from 2.83 to 3.16 Å. Other forms, in r²SCAN: 1.62 (0.01 J/m² higher) and 1.25 (0.04 J/m² higher).", "r²SCAN": 1.63, "PBEsol": 1.48, "LAK": 1.83, "PBEsol+SOC": 1.72}]}, {"quantity": "the least work of separation that was found, with the foreign atoms free to take either face, in J/m²", "methods_and_checks": ["Plane-wave DFT, at 0 K, with the other methods as single points. A join with foreign atoms is in the lowest form that was found with the conductors' faces free to rearrange, and not as a process would leave it. Leads of one conductor are aligned or twinned, so their clean join has no ordinary grain boundary and little or no resistance, whereas two conductors' has its own. Its values can differ twofold between nearly tied forms, or between repeats. The work of separation is the least that was found for a cut at the join, with the foreign atoms free to take any place on either face, so a fast crack may need more. The leads' atoms only relax after each such move, though that can rebuild a face. None comes from or goes to the bulk on parting, so the faces keep any vacancies of the join. Works of adhesion missed our lab check, on 12 similar pairs, nearly all with Cu. Clean cells at 0 K differed from the measurements, most of which were made hot, by 99% of their size on average (10 too high)."], "members": [{"member": "Cu(111)", "note": "It has 7.5 per nm². From the bottom up, the repeat's layers of atoms around the S are 12 Cu / 12 Cu / 11 Cu + 1 S / 7 Cu + 3 S / 11 Cu + 1 S / 12 Cu / 12 Cu, with 2.1, 2.1, 2.1, 2.1, 2.1 and 2.1 Å between their mean heights. The plane there that the fewest bonds between the leads' atoms cross has 55% as many as in the lower crystal, counting a bond as fading from 2.6 to 2.91 Å. On parting, 6 Cu of the leads moved by over 1 Å (up to 2.5), and the work includes whatever that rebuilding gains.", "r²SCAN": 1.08, "PBEsol": 1.36, "RPBE": 0.44}, {"member": "Al3Sc(111)", "note": "It has 8.1 per nm². From the bottom up, the repeat's layers of atoms around the S are 9 Al + 3 Sc / 9 Al + 3 Sc / 7 S (over 0.7 Å) / 9 Al + 3 Sc / 9 Al + 3 Sc, with 2.4, 2.0, 2.1 and 2.4 Å between their mean heights. One plane there is crossed by no bond of under 3.32 Å between the leads' atoms. A small or negative work, as in RPBE, is unsure, since these methods have no long-range dispersion and only r²SCAN relaxed the gap.", "r²SCAN": 0.43, "PBEsol": 0.66, "RPBE": 0.09}, {"member": "C54 TiSi2(001)", "note": "It has 6.8 per nm². From the bottom up, the repeat's layers of atoms around the S are 6 Si + 3 Ti / 6 Si + 3 Ti / 1 S / 2 S + 2 Si + 1 Ti / 1 S / 6 Si + 3 Ti / 6 Si + 3 Ti, with 2.1, 1.2, 1.0, 1.0, 1.3 and 2.1 Å between their mean heights. The plane there that the fewest bonds between the leads' atoms cross has 26% as many as in the lower crystal, counting a bond as fading from 2.62 to 2.93 Å. On parting, 1 Si of the leads moved by over 1 Å (up to 1.2), and the work includes whatever that rebuilding gains.", "r²SCAN": 1.03, "PBEsol": 1.42, "RPBE": 0.65}, {"member": "Co(0001)"}, {"member": "Ir(111)", "note": "It has 6.9 per nm². From the bottom up, the repeat's layers of atoms around the S are 9 Ir / 4 Ir + 4 S / 9 Ir, with 2.3 and 2.3 Å between their mean heights. The plane there that the fewest bonds between the leads' atoms cross has 39% as many as in the lower crystal, counting a bond as fading from 2.8 to 3.13 Å. On parting, 1 Ir of the leads moved by over 1 Å (up to 1.0), and the work includes whatever that rebuilding gains.", "r²SCAN": 2.34, "PBEsol": 2.69, "RPBE": 1.58}, {"member": "Mo(110)", "note": "It has 7.1 per nm². From the bottom up, the repeat's layers of atoms around the S are 8 Mo / 8 Mo / 4 Mo + 4 S (over 0.6 Å) / 8 Mo / 8 Mo, with 2.2, 2.2, 2.2 and 2.2 Å between their mean heights. The plane there that the fewest bonds between the leads' atoms cross has 49% as many as in the lower crystal, counting a bond as fading from 2.81 to 3.14 Å. On parting, 2 Mo of the leads moved by over 1 Å (up to 2.0), and the work includes whatever that rebuilding gains.", "r²SCAN": 2.84, "PBEsol": 3.36, "RPBE": 2.23}, {"member": "MoSi2(110)", "note": "It has 7.1 per nm². From the bottom up, the repeat's layers of atoms around the S are 8 Si + 4 Mo / 8 Si + 4 Mo / 5 S (over 0.8 Å) / 8 Si + 4 Mo / 8 Si + 4 Mo, with 2.2, 2.2, 2.0 and 2.2 Å between their mean heights. One plane there is crossed by no bond of under 3.0 Å between the leads' atoms. A small or negative work, as in RPBE, is unsure, since these methods have no long-range dispersion and only r²SCAN relaxed the gap.", "r²SCAN": 0.41, "PBEsol": 0.69, "RPBE": 0.09}, {"member": "NiAl(110)", "note": "It has 6.9 per nm². From the bottom up, the repeat's layers of atoms around the S are 5 Al + 5 Ni / 5 Al + 5 Ni / 4 S + 2 Al + 2 Ni (over 0.8 Å) / 5 Al + 5 Ni / 5 Al + 5 Ni, with 2.0, 2.2, 2.1 and 2.0 Å between their mean heights. The plane there that the fewest bonds between the leads' atoms cross has 25% as many as in the lower crystal, counting a bond as fading from 2.55 to 2.85 Å.", "r²SCAN": 1.09, "PBEsol": 1.38, "RPBE": 0.65}, {"member": "NiSi(010)", "note": "It has 7.0 per nm². From the bottom up, the repeat's layers of atoms around the S are 4 Ni + 4 Si / 4 Ni + 4 Si / 2 S / 2 S / 4 Ni + 4 Si / 4 Ni + 4 Si, with 1.6, 1.5, 0.9, 1.5 and 1.6 Å between their mean heights. One plane there is crossed by no bond of under 2.6 Å between the leads' atoms.", "r²SCAN": 0.78, "PBEsol": 0.92, "RPBE": 0.32}, {"member": "Rh(111)", "note": "It has 7.1 per nm². From the bottom up, the repeat's layers of atoms around the S are 9 Rh / 9 Rh / 5 Rh + 4 S / 9 Rh, with 2.2, 2.3 and 2.3 Å between their mean heights. The plane there that the fewest bonds between the leads' atoms cross has 41% as many as in the lower crystal, counting a bond as fading from 2.77 to 3.09 Å. On parting, 4 Rh of the leads moved by over 1 Å (up to 3.3), and the work includes whatever that rebuilding gains.", "r²SCAN": 2.45, "PBEsol": 2.75, "RPBE": 1.7}, {"member": "Ru(0001)", "note": "It has 7.0 per nm². From the bottom up, the repeat's layers of atoms around the S are 9 Ru / 5 Ru + 4 S / 9 Ru, with 2.2 and 2.2 Å between their mean heights. The plane there that the fewest bonds between the leads' atoms cross has 53% as many as in the lower crystal, counting a bond as fading from 2.72 to 3.04 Å. On parting, 1 Ru of the leads moved by over 1 Å (up to 1.7), and the work includes whatever that rebuilding gains.", "r²SCAN": 2.93, "PBEsol": 3.39, "RPBE": 2.2}, {"member": "RuAl(110)", "note": "It has 7.9 per nm². From the bottom up, the repeat's layers of atoms around the S are 5 Al + 5 Ru / 5 Al + 5 Ru / 4 S + 1 Al + 1 Ru / 1 S / 5 Al + 5 Ru / 5 Al + 5 Ru, with 2.1, 1.9, 0.8, 1.5 and 2.1 Å between their mean heights. The plane there that the fewest bonds between the leads' atoms cross has 10% as many as in the lower crystal, counting a bond as fading from 2.66 to 2.97 Å. On parting, 1 Al + 1 Ru of the leads moved by over 1 Å (up to 1.7), and the work includes whatever that rebuilding gains.", "r²SCAN": 1.78, "PBEsol": 1.94, "RPBE": 1.19}, {"member": "Si-terminated CoSi2(111)", "note": "It has 8.2 per nm². From the bottom up, the repeat's layers of atoms around the S are 5 Si / 5 Co + 5 Si / 5 S / 5 Co + 5 Si / 5 Si, with 1.1, 2.0, 2.0 and 1.1 Å between their mean heights. One plane there is crossed by no bond of under 2.65 Å between the leads' atoms.", "r²SCAN": 0.98, "PBEsol": 1.1, "RPBE": 0.42}, {"member": "W(110)", "note": "It has 7.0 per nm². From the bottom up, the repeat's layers of atoms around the S are 8 W / 8 W / 1 S / 5 W + 1 S / 1 S / 7 W + 1 S / 8 W, with 2.2, 1.7, 0.6, 0.6, 1.7 and 2.2 Å between their mean heights. The plane there that the fewest bonds between the leads' atoms cross has 60% as many as in the lower crystal, counting a bond as fading from 2.83 to 3.16 Å. On parting, 1 W of the leads moved by over 1 Å (up to 2.8), and the work includes whatever that rebuilding gains.", "r²SCAN": 3.12, "PBEsol": 3.65, "RPBE": 2.54}]}]}